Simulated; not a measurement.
{"title": "Selective deposition: binding and first reactions of HfCl₄ [hafnium tetrachloride] on bare Cu(100)", "notation": "A star marks what is bound to the surface.", "series": [{"series": "Selective deposition: HfCl₄ [hafnium tetrachloride] on each surface", "what_changes": "the surface"}, {"series": "Selective deposition: each precursor on bare Cu(100)", "what_changes": "the precursor"}], "method": {"slab": "The slab was cut from the bulk crystal, with 4 atomic layers. The lowest 2 are held at the bulk's places. For this record DFT relaxed all but the 32 held atoms of the slab's 64 (Cu₆₄), in a periodic cell of 10.07 by 10.07 Å at 90° (1.01 nm²) that is 25 Å high.", "dft": "Plane-wave PAW DFT, with a cutoff of 510 eV (around which the plane waves fade out), a 4×4 mesh of k-points shifted from Γ by 0.5 and 0.5 of a step, Gaussian smearing of 0.2 eV and a dipole correction. Each gas is one molecule in a box, at the same cutoff. Structures were converged on r²SCAN+rVV10's own forces, to 0.03 eV/Å unless a doubt says otherwise, by our optimiser, in which a learned potential only chooses the next point. Each energy is then a single point with a search for lower electronic states, magnetic ones included. The values in optB88-vdW, rev-vdW-DF2 and RPBE are such single points on r²SCAN+rVV10's structures, and not those methods' own minima or saddles. RPBE has no dispersion term, so can put a state that dispersion binds, as it does a large adsorbed molecule, far too high.", "search_for_poses": "Poses of the whole molecule were proposed by the learned potential PET-MAD-S 1.6.0 and another learned potential, from 208 starts and by brief heating. DFT relaxed 6 of the lowest. The bound state is the lowest that stayed whole, of those and of the reactions' own starts, and a lower one may exist.", "search_for_reactions": "The sorts of reaction were chosen by rule, from the molecule's groups and the face's sites. Each was searched with the potential PET-MAD (PET-MAD-S 1.6, learned from r²SCAN without spin), with D3(BJ) added, from many docked starts at a few sites of each kind and from the lowest poses, by climbing from half-made bonds and by driving them. DFT followed the likeliest paths of the likeliest sorts, going by their tops and by how firmly their products are held. A product is its own path's, and a lower one may lie at another site. A saddle has a negative curvature in DFT, and was followed down on both sides. No barrier was searched for between the gas, the bound state and a path's own start. A lower path, or another reaction altogether, may exist.", "warnings": "The optimiser's points go through the program's interface for dynamics, which can warn of a trajectory's energy whenever the search jumps to an unrelated structure. A real change of electronic state at a given structure shows against its single point, and is then listed as a doubt.", "states": "All of these are r²SCAN+rVV10's, unless a key names another method. An atom's number is its place in the cell, and a bonded neighbour is any atom within about 1.3 times the sum of the covalent radii, which at a saddle can be a mere contact. Energies count from the surface before the step, with any arriving gas far away. An imaginary wavenumber is from DFT's curvature along a direction that the optimiser's model gave, so its size is a lower limit. Where a molecule has no bound empty level, its LUMO is a state of its box. A d band's centre is taken from 10 eV below the Fermi level to 5 eV above. The dipole is the whole cell's, and is positive where its positive end is on top. Lists of vibrations hold the other atoms still, and so can give a smaller imaginary one. Positions are those of the molecule and the atoms that hold it, with the vacuum along +z."}, "known_errors": ["This method's transition states missed our check against measurements: r²SCAN+rVV10 put 18 of 19, mostly of small molecules on silicon and metals, lower against the gas than experiments do, and was off by 0.38 eV on average (76% of their mean size, or 3.7 decades in a rate at 250 °C), and rev-vdW-DF2 by 0.30 eV (59%). A second check judged r²SCAN+rVV10's mean errors by pass marks that we fixed beforehand. Its measurements are mostly of small molecules, and its desorptions mostly of weakly bound ones, near 200 K. The 55 free-energy barriers to desorption from metals were 22% off, mostly too high, which passes, but is no better than guessing one value for all (rev-vdW-DF2 was 30% off, mostly too low, and misses). Without Au and Ag r²SCAN+rVV10's error is 32%, which would miss. The 31 on bare oxides and graphite were 18% off, which passes (rev-vdW-DF2 was 29% off, and misses). The 20 prefactors of desorption were 1.5 decades off, mostly too high, which only just passes, but is no better than guessing one value for all. The 16 free-energy barriers to a first reaction on metals were 26% off, mostly too low, which misses (rev-vdW-DF2 was 26% off, mostly too low, and misses). The 14 free-energy barriers to a layer's decomposition on metals were 51% off, mostly too high, which misses, and is no better than guessing one value for all (rev-vdW-DF2 was 50% off, and misses). The worst was four times too high, in a perfect layer that left its fragments no free site, and 3 more layers gave no value. The 10 chances that a precursor reacts at a collision were 4.2 decades off, too high in 8, which misses, and is no better than guessing one value for all (rev-vdW-DF2 was 4.0 decades off, too high in 8, and misses). About half of those references are our estimates from the dose that saturates a face, whereas the calculation is for its best site. The 12 chances that H₂ or CH₄ reacts at a collision with a metal were 1.6 decades off, too high in 12, which passes (rev-vdW-DF2 was 1.0 decades off, too high in 10, and passes). The 43 full layers' densities were 27% off, which misses. On metals the outcome was right for 42 of 43 molecules that react on heating, and 18 of 27 that leave whole, which misses. Another 5 of its slowest cases hadn't ended. No rate was checked for a precursor of Mo, Ru or Hf, on a native oxide, or for any precursor on a layer.", "In r²SCAN+rVV10, 39 bound states moved by 0.02 eV on average (1% of the binding), and by 0.2 eV at most. The tops of 34 fastest reactions moved by 0.11 eV (11% of the barrier): four were lower by 0.1 to 0.5 eV, and three were higher, the worst by 0.8 and 1.2 eV. Once a slower reaction's top fell by 0.5 eV, which made it the fastest. Both searches share their potentials and their rules for sites, so they can miss the same path.", "Outside the rates, energies are electronic ones, extrapolated to no smearing, with no zero-point, thermal or entropy terms and no spin–orbit coupling. They hold for this slab and coverage, and the slab's size wasn't varied for this case.", "The face is one ideal slab, without steps, defects or impurities other than any that its description names, and it carries one such molecule in each cell.", "These are calculated steps on ideal slabs, and no forecast of whether or where a film grows, even where the methods agree. A rule that we built on such steps called 22 of 50 published cases of selective deposition rightly (44%), where always saying “no selectivity” gets 25."], "binding": {"value": {"quantity": "adsorption energy, which is negative where it binds. With its sign turned it's the barrier to desorption, if none lies in the way of adsorption", "eV": {"r²SCAN+rVV10": -1.71, "optB88-vdW": -1.16, "rev-vdW-DF2": -1.09, "RPBE": 0.53}, "agreement": "The slab's 3 methods with dispersion agree on the sign, and span 0.62 eV, or 36% of r²SCAN+rVV10's value. RPBE, without dispersion, has the opposite sign to r²SCAN+rVV10."}, "relaxed_poses_above_the_lowest_in_r²SCAN+rVV10_eV": "0.00, 0.15, 0.15, 0.15, 0.15, 0.23. These are the relaxations' own energies, before any search for a lower magnetic state.", "held_by": "5 bonds between its Hf and the face's Cu and 4 bonds between its Cl and the face's Cu", "shortest_distances_Å": {"its Hf to the face's Cu": 2.42, "its Cl to the face's Cu": 2.42}, "its_most_stretched_bond": "Hf–Cl, by 7%", "states": {"the surface alone": {"bonded_neighbours_Å": {"Cu51": "8 Cu at 2.49 to 2.52", "Cu52": "8 Cu at 2.49 to 2.52"}, "bader_charges_e": {"Cu51": -0.02, "Cu52": -0.02}, "work_function_eV": 4.66, "d_band_centres_from_the_fermi_level_eV": {"Cu51": -2.52, "Cu52": -2.52}, "dipole_e_Å": 0.01}, "the free molecule": {"bonded_neighbours_Å": {"Hf65": "Cl69 2.30, Cl66 2.30, Cl68 2.30, Cl67 2.30", "Cl69": "Hf65 2.30"}, "bader_charges_e": {"Hf65": 2.39, "Cl69": -0.6}, "homo_lumo_gap_eV": {"r²SCAN+rVV10": 5.88}}, "the bound molecule": {"bonded_neighbours_Å": {"Cu51": "Cl69 2.42, 8 Cu at 2.51 to 2.58, Hf65 3.19", "Cu52": "8 Cu at 2.36 to 2.51, Hf65 2.42", "Hf65": "Cu52 2.42, Cu56 3.19, Cu51 3.19, Cu49 3.20, Cu64 3.20, Cl68 2.45, Cl66 2.45, Cl67 2.45, Cl69 2.45", "Cl69": "Cu51 2.42, Hf65 2.45"}, "bader_charges_e": {"Cu51": 0.14, "Cu52": -0.43, "Hf65": 2.14, "Cl69": -0.65, "sum over the atoms from the gas": -0.44}, "work_function_eV": 4.84, "dipole_e_Å": -0.12}}, "vibrations": {"method": "r²SCAN+rVV10, harmonic, with imaginary wavenumbers written as negative", "moving_atoms": "Cl4Hf", "zero_point_energy_less_the_reactants_eV": 0.01, "wavenumbers_per_cm": [296, 282, 282, 262, 163, 147, 137, 137, 115, 110, 95, 95, 38, 34, 34]}, "positions_Å": "Cu49 5.04 5.00 11.44; Cu51 5.04 0.04 11.44; Cu52 5.03 2.52 11.03; Cu56 7.51 2.52 11.44; Cu64 2.56 2.51 11.44; Hf65 5.04 2.52 13.46; Cl66 2.62 2.52 13.86; Cl67 7.45 2.52 13.86; Cl68 5.03 4.93 13.86; Cl69 5.04 0.10 13.86"}, "reactions": [{"sort": "scission of its Hf–Cl bond", "equation": "HfCl₄ → HfCl₃* + Cl*", "reacting_bonds": {"where_the_path's_search_began": "with only the ligand brought to a Cu atom bonded to eight Cu", "bonds_to_break": ["Hf65–Cl68"], "pairs_that_the_search_drew_together": ["Cl68–Cu51"]}, "outcome": "One saddle was found on the path.", "values": [{"quantity": "barrier, from the bound molecule to the highest saddle", "eV": {"r²SCAN+rVV10": 0.35, "optB88-vdW": 0.31, "rev-vdW-DF2": 0.28, "RPBE": 0.17}, "agreement": "The slab's 3 methods with dispersion span 0.07 eV, or 20% of r²SCAN+rVV10's value."}, {"quantity": "energy of the highest saddle, from the reactants apart", "eV": {"r²SCAN+rVV10": -1.36, "optB88-vdW": -0.85, "rev-vdW-DF2": -0.81, "RPBE": 0.7}, "agreement": "The slab's 3 methods with dispersion agree on the sign, and span 0.55 eV, or 40% of r²SCAN+rVV10's value. RPBE, without dispersion, has the opposite sign to r²SCAN+rVV10."}, {"quantity": "reaction energy with all the products on the surface, from the reactants apart", "eV": {"r²SCAN+rVV10": -1.44, "optB88-vdW": -0.94, "rev-vdW-DF2": -0.89, "RPBE": 0.51}, "agreement": "The slab's 3 methods with dispersion agree on the sign, and span 0.55 eV, or 38% of r²SCAN+rVV10's value. RPBE, without dispersion, has the opposite sign to r²SCAN+rVV10."}], "states": [{"state": "the path's start", "is": "a minimum", "energy_eV": -1.57, "lengths_Å": {"Hf65–Cl68": 2.48, "Cl68–Cu51": 2.38}, "bonded_neighbours_Å": {"Cu51": "Cl68 2.38, 8 Cu at 2.51 to 2.57, Hf65 2.90", "Hf65": "Cl67 2.33, Cl69 2.44, Cl68 2.48, Cl66 2.49, Cu63 2.64, Cu64 2.90, Cu51 2.90, Cu52 3.16", "Cl68": "Cu51 2.38, Hf65 2.48"}, "bader_charges_e": {"Cu51": 0.07, "Hf65": 2.17, "Cl68": -0.63, "sum over the atoms from the gas": -0.33}, "work_function_eV": 5.04, "dipole_e_Å": -0.23, "other_bonds_since_the_reactants": "Cu51–Hf65, Cu52–Hf65, Cu52–Cl69, Cu63–Hf65, Cu64–Hf65 and Cu64–Cl66 formed"}, {"state": "the saddle", "is": "a saddle", "energy_eV": -1.36, "lengths_Å": {"Hf65–Cl68": 3.28, "Cl68–Cu51": 2.39}, "imaginary_wavenumber_per_cm": 63, "bonded_neighbours_Å": {"Cu51": "Cl68 2.39, 8 Cu at 2.45 to 2.62, Hf65 2.77", "Hf65": "Cl67 2.32, Cl66 2.36, Cl69 2.38, Cu63 2.66, Cu51 2.77, Cu64 2.87, Cu52 2.98", "Cl68": "Cu51 2.39, Cu55 2.42, Cu50 2.65"}, "bader_charges_e": {"Cu51": -0.01, "Hf65": 2.12, "Cl68": -0.59, "sum over the atoms from the gas": -0.32}, "work_function_eV": 4.91, "dipole_e_Å": -0.15, "other_bonds_since_the_reactants": "Cu50–Cl68, Cu52–Hf65, Cu52–Cl69, Cu55–Cl68, Cu63–Hf65, Cu64–Hf65 and Cu64–Cl66 formed"}, {"state": "the path's end", "is": "a minimum", "energy_eV": -1.44, "lengths_Å": {"Hf65–Cl68": 4.22, "Cl68–Cu51": 2.5}, "bonded_neighbours_Å": {"Cu51": "8 Cu at 2.46 to 2.63, Cl68 2.50, Hf65 3.18", "Hf65": "Cl67 2.32, Cl66 2.33, Cl69 2.37, Cu63 2.66, Cu64 2.69, Cu52 3.13, Cu51 3.18", "Cl68": "Cu55 2.39, Cu54 2.41, Cu51 2.50, Cu50 2.50"}, "bader_charges_e": {"Cu51": 0.07, "Hf65": 2.12, "Cl68": -0.56, "sum over the atoms from the gas": -0.3}, "work_function_eV": 4.96, "dipole_e_Å": -0.18, "other_bonds_since_the_reactants": "Cu50–Cl68, Cu51–Hf65, Cu52–Hf65, Cu52–Cl69, Cu54–Cl68, Cu55–Cl68, Cu63–Hf65 and Cu64–Hf65 formed"}], "vibrations_at_its_top": {"method": "r²SCAN+rVV10, harmonic, with imaginary wavenumbers written as negative", "moving_atoms": "Cl4Hf", "zero_point_energy_less_the_reactants_eV": -0.01, "wavenumbers_per_cm": [371, 328, 315, 196, 128, 114, 108, 89, 75, 70, 54, 43, 39, 32, -56]}, "positions_Å": {"the saddle": "Cu50 5.02 -2.55 11.35; Cu51 4.98 -0.02 11.32; Cu52 5.04 2.53 11.40; Cu55 7.60 0.01 11.37; Cu63 2.53 0.00 11.29; Cu64 2.47 2.51 11.38; Hf65 3.62 0.97 13.52; Cl66 1.94 2.57 13.97; Cl67 3.20 -0.74 15.02; Cl68 6.23 -0.97 13.11; Cl69 5.49 2.40 13.91", "the path's end": "Cu50 5.01 -2.55 11.37; Cu51 4.97 0.00 11.37; Cu52 4.99 2.52 11.44; Cu54 7.59 -2.56 11.37; Cu55 7.59 0.03 11.37; Cu63 2.50 0.04 11.29; Cu64 2.48 2.50 11.24; Hf65 3.06 1.28 13.57; Cl66 1.34 2.52 14.51; Cl67 3.08 -0.74 14.71; Cl68 6.39 -1.25 13.00; Cl69 5.14 2.36 13.95"}}], "rates": {"about": "Rates are by transition-state theory, from each named method's energies on r²SCAN+rVV10's structures, with a value for each temperature. The spread is the range of the methods' logarithms. rev-vdW-DF2 and optB88-vdW are close kin, so their agreement shows little. Gases are ideal, with their translation, rigid rotation, symmetry number and spin. Calculated vibrations are r²SCAN+rVV10's harmonic ones, of the whole molecule and of the surface's light atoms that it engages. A small imaginary one counts as real, and any under 50 cm⁻¹ is raised to that. Every site is taken to cover 0.2 nm², to match the calculated one, to ignore its neighbours and to trap each molecule that strikes it while it's empty. Desorption follows from that by detailed balance. “At once” marks a constant over kT/h, about 10¹³ s⁻¹, where this theory fails and no spread is given. A reaction's rate is how fast an unreacted site is converted for good, if that were its only reaction. A product can fall back until its by-product leaves, or until a further step uses it up, which is assumed to take a second. Only the time that a site spends unreacted is counted, so a rate can exceed that step's. The rate includes the wait for a molecule, so it can't exceed the collisions, and methods that all reach that limit may still differ on the barrier. Tunnelling, other conformers and a weakly bound molecule's free gliding are left out, so the spread isn't the whole error. These are single steps on an ideal face, and not rates of growth.", "celsius": [150, 250, 350, 450], "gas_pressure_Pa": 10, "log10_collisions_with_a_site_per_second": [4.2, 4.1, 4.1, 4.0], "the_whole_molecule": {"vibrations": "calculated", "entropy_of_adsorption_J_per_mol_K_at_250_C_and_1_bar": -175, "desorption": {"log10_prefactor_per_second_at_250_C": 17.0, "arrhenius_activation_energy_eV_at_250_C": {"r²SCAN+rVV10": 1.6, "rev-vdW-DF2": 0.98, "optB88-vdW": 1.05}, "log10_rate_constant_per_second": {"r²SCAN+rVV10": [-2.1, 1.6, 4.1, 5.8], "rev-vdW-DF2": [5.3, 7.6, 9.1, 10.1], "optB88-vdW": [4.5, 6.9, 8.5, 9.6], "spread": [7.4, 6.0, 5.0, 4.3]}}, "log10_share_of_sites_taken_if_it_did_not_react": {"r²SCAN+rVV10": [0.0, 0.0, -0.3, -1.8], "rev-vdW-DF2": [-1.2, -3.5, -5.0, -6.1], "optB88-vdW": [-0.5, -2.8, -4.4, -5.6], "spread": [1.2, 3.5, 4.7, 4.3]}}, "reactions": [{"equation": "HfCl₄ → HfCl₃* + Cl*", "note": "By r²SCAN+rVV10 at 150 °C its product mostly falls back, so its rate rests on the assumed further step, and would be higher if that is quicker, as when its parts move apart on the metal or one of them desorbs.", "vibrations": "calculated", "over_its_transition_state_from_the_bound_molecule": {"log10_prefactor_per_second_at_250_C": 13.5, "arrhenius_activation_energy_eV_at_250_C": {"r²SCAN+rVV10": 0.35, "rev-vdW-DF2": 0.28, "optB88-vdW": 0.31}, "log10_rate_constant_per_second": {"r²SCAN+rVV10": [9.3, 10.1, 10.7, 11.1], "rev-vdW-DF2": [10.1, 10.8, 11.2, 11.5], "optB88-vdW": [9.8, 10.5, 11.0, 11.3], "spread": [0.8, 0.7, 0.5, 0.4]}}, "log10_reverse_rate_constant_per_second": {"r²SCAN+rVV10": [11.5, 11.6, 11.7, 11.8], "rev-vdW-DF2": [11.4, 11.5, 11.7, 11.8], "optB88-vdW": [11.2, 11.4, 11.6, 11.7], "spread": [0.3, 0.2, 0.1, 0.1]}, "log10_rate_of_first_reaching_its_product_per_site_per_second": {"r²SCAN+rVV10": [4.2, 4.1, 4.1, 4.0], "rev-vdW-DF2": [4.2, 4.1, 4.1, 4.0], "optB88-vdW": [4.2, 4.1, 4.1, 4.0], "spread": [0.0, 0.0, 0.0, 0.0]}, "log10_rate_per_site_per_second": {"r²SCAN+rVV10": [-2.1, -1.5, -1.4, -2.5], "rev-vdW-DF2": [-2.4, -4.2, -5.5, -6.3], "optB88-vdW": [-1.9, -3.7, -5.0, -6.0], "spread": [0.5, 2.7, 4.1, 3.8]}}]}, "run_times": ["placing of the adsorbate's starts, by geometry alone: 3 s on 4 vCPUs (AMD EPYC).", "relaxations with a learned potential, and not DFT, 2 runs (69 atoms): 2 to 26 s each on one shared H100.", "anneals by molecular dynamics, and relaxations with a learned potential, and not DFT, 2 runs (69 atoms): 29 to 32 s each on one shared H100.", "search for poses with the learned potential PET-MAD-S 1.6.0 and D3 (69 atoms): 1,059 s on 16 vCPUs (AMD EPYC).", "r²SCAN+rVV10 relaxation, with the learned potential PET-MAD choosing the steps, 8 runs (64 to 69 atoms): 86 to 673 s each on 16 vCPUs (AMD EPYC, Intel Xeon).", "r²SCAN+rVV10 single point, with a search for lower electronic states, 6 runs (64 to 69 atoms): 467 to 664 s each on 16 vCPUs (AMD EPYC).", "r²SCAN+rVV10 relaxation of a molecule in the DFT code, with the learned potential PET-MAD choosing the steps (5 atoms): 25 s on 8 vCPUs (AMD EPYC).", "r²SCAN+rVV10 single point of a molecule in the DFT code, with a search for lower electronic states (5 atoms): 30 s on 8 vCPUs (AMD EPYC).", "search for the step's paths with the learned potential PET-MAD and D3(BJ) (69 atoms): 1,052 s on 16 vCPUs (AMD EPYC).", "r²SCAN+rVV10 search for saddles and their ends in the DFT code, with the learned potential PET-MAD choosing the steps (69 atoms): 7,575 s on 32 vCPUs (Intel Xeon).", "rev-vdW-DF2 single point of a molecule in the DFT code, with a search for lower electronic states (5 atoms): 24 s on 8 vCPUs (AMD EPYC).", "optB88-vdW single point of a molecule in the DFT code, with a search for lower electronic states (5 atoms): 24 s on 8 vCPUs (AMD EPYC).", "RPBE single point of a molecule in the DFT code, with a search for lower electronic states (5 atoms): 12 s on 8 vCPUs (AMD EPYC).", "rev-vdW-DF2 single point, with a search for lower electronic states, 2 runs (64 to 69 atoms): 282 to 309 s each on 16 vCPUs (AMD EPYC).", "optB88-vdW single point, with a search for lower electronic states, 2 runs (64 to 69 atoms): 221 to 444 s each on 16 vCPUs (AMD EPYC, Intel Xeon).", "RPBE single point, with a search for lower electronic states, 2 runs (64 to 69 atoms): 200 to 537 s each on 16 vCPUs (AMD EPYC, Intel Xeon).", "rev-vdW-DF2 single points on 3 structures in the DFT code, with a search for lower electronic states (69 atoms): 937 s on 16 vCPUs (AMD EPYC).", "optB88-vdW single points on 3 structures in the DFT code, with a search for lower electronic states (69 atoms): 1,077 s on 16 vCPUs (AMD EPYC).", "RPBE single points on 3 structures in the DFT code, with a search for lower electronic states (69 atoms): 1,439 s on 16 vCPUs (Intel Xeon).", "r²SCAN+rVV10 force constants by finite differences in the DFT code, 3 runs (69 atoms): 2,047 to 3,919 s each on 16 vCPUs (Intel Xeon).", "r²SCAN+rVV10 force constants by finite differences in the DFT code (5 atoms): 136 s on 8 vCPUs (Intel Xeon)."]}